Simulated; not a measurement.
{"step": "Ge–H + HF → Ge–F + H₂", "site": "a dangling bond on Ge, backed by two Ge and one O", "place": "0.3 Å into the Ge from interface 2, the lower (001) face of Ge under Al₂O₃", "stack": "Al₂O₃ on Ge(001)", "series": ["a molecule that takes the H off one passivated site (at H114, a dangling bond on Ge, backed by two Ge and one O) in a stack of Al₂O₃ on Ge(001), by the molecule", "the step X–H + HF → X–F + H₂ (X is the site's own atom), at the dangling bonds in a stack of Al₂O₃ on Ge(001)"], "model": "The clean cell has 242 atoms and is 11.4 × 11.4 Å in the plane. It repeats 17 Å of Ge and 13 Å of amorphous Al₂O₃, with no vacuum. The cell is a periodic stack of 17 Å of Ge(001), at its own r²SCAN lattice in the plane, and 13 Å of amorphous Al₂O₃, of about 3.1 g/cm³. The channel's two faces have 25 Ge–O and 4 Ge–H bonds, and 2 Ge–Ge between their own atoms. The film has just enough oxygen to close every shell. The learned potentials NEP89 and PET-MAD melted the film and cooled it over about 140 ps, with restraints that kept the faces' chosen bonds, the layers and a small dipole, and kept it from crystallising. It was chosen from several such quenches for a clean gap and a weak field in the channel, in r²SCAN. r²SCAN made and undid 12 defects in it, to let it settle, and relaxed its atoms and its period. A real interface has many local structures, and this is only one model. ", "method": "Plane-wave PAW DFT in our DFT code, with waves that fade out about a cutoff of 510 eV and end at 561, the one k-point (¼, ¼, ¼) and 0.01 eV of Gaussian smearing. A model of springs sketched routes for this step, with its possible partners and the sides from which they meet. PET-MAD and another learned potential followed those, and proposed 2 routes. The meta-GGA r²SCAN took a single point at each one's top, and relaxed the ends of each, with all atoms free in a fixed lattice. It ran a climbing-image nudged elastic band of five inner images on 1 of them. The screened hybrid HSE06 then relaxed that route's ends and band again. The values in the double range-separated hybrid HISS are single points on HSE06's structures. The values in r²SCAN+rVV10 and the GGA RPBE are single points on r²SCAN's structures. The periodic images of each stage's fitted dipole are removed by this study's own model of layered dielectrics. Every functional's start, top and end were solved with a search for lower electronic states. This is one step at one site of one model, and another mechanism can be lower. The energies have no vibrations, tunnelling or temperature.", "known_errors": "Against 10 measured activation energies of H₂'s reaction with dangling bonds and of the H's loss, with zero-point terms, HSE06 was 0.35 eV off on average (16% of their size). That missed our marks, but beat predicting no change between like cases. The others' mean misses were: HISS 0.36 eV (17%), r²SCAN 0.39 eV (18%). At the Si and Ge of a channel, its barriers counted from H₂ in the gas were on average 0.33 eV too low (21%), and its energies to free an H atom 0.48 eV too high (18%). Some of the measured barriers count from H₂ dissolved in the oxide, which could move that first error by 0.1 eV (6%) either way. Those are all in Si, SiGe, SiC or SiO₂, and no other material's, passivant's or step's energy was checked. In 162 cases drawn at random, a wider search from another seed found a top over 0.1 eV lower in r²SCAN for 11, by up to 1.05 eV (65% of its barrier). In 124 cases, VASP's r²SCAN barrier on the same structures differed by 0.01 eV on average (0.9%). A site alone was relaxed once from the clean stack's structure, with no search for lower forms. ", "notes": ["In r²SCAN another route's start, with the reactants placed otherwise, lies 0.12 eV under this one's, so the barrier from there is that much higher.", "In r²SCAN another route's end, with the products placed otherwise, lies 0.56 eV under this one's, so the barrier from there is that much higher."], "conventions": "The reaction energy is the end's less the start's. Each is this route's own local minimum, with the reactants or the products side by side, and their lowest form can lie well under it. Atoms keep their numbers in the clean stack, but for added ones and the site's own H, which follow those, and z runs across the layers. Each near atom is given in one periodic image, so a bond may cross the cell's edge. An IAO charge is an atom's charge in our DFT code's intrinsic atomic orbitals.", "bonds_in_HSE06": {"broken": ["Ge4–H243", "F244–H245"], "formed": ["Ge4–F244", "H243–H245"]}, "barrier_eV": {"HSE06": 1.39, "HISS": 1.53, "r²SCAN": 1.28, "r²SCAN+rVV10": 1.28, "RPBE": 1.18}, "reverse_barrier_eV": {"HSE06": 0.65, "HISS": 0.73, "r²SCAN": 0.63, "r²SCAN+rVV10": 0.62, "RPBE": 0.56}, "reaction_energy_eV": {"HSE06": 0.74, "HISS": 0.8, "r²SCAN": 0.65, "r²SCAN+rVV10": 0.66, "RPBE": 0.62}, "eV over the neutral passivated site alone and HF in the gas": {"start": {"HSE06": 0.35, "HISS": 0.26, "r²SCAN": 0.11, "r²SCAN+rVV10": -0.07, "RPBE": 0.81}, "top": {"HSE06": 1.74, "HISS": 1.79, "r²SCAN": 1.39, "r²SCAN+rVV10": 1.21, "RPBE": 1.99}, "end": {"HSE06": 1.09, "HISS": 1.06, "r²SCAN": 0.76, "r²SCAN+rVV10": 0.59, "RPBE": 1.43}}, "eV over the neutral passivated site alone and H₂ in the gas": {"start": {"HSE06": 0.17, "HISS": 0.11, "r²SCAN": 0.19, "r²SCAN+rVV10": 0.07, "RPBE": 0.55}, "top": {"HSE06": 1.56, "HISS": 1.64, "r²SCAN": 1.47, "r²SCAN+rVV10": 1.35, "RPBE": 1.73}, "end": {"HSE06": 0.91, "HISS": 0.91, "r²SCAN": 0.84, "r²SCAN+rVV10": 0.73, "RPBE": 1.17}}, "reaction_energy_between_the_separated_parts_eV": {"HSE06": 0.18, "HISS": 0.15, "r²SCAN": -0.08, "r²SCAN+rVV10": -0.14, "RPBE": 0.26}, "agreement_of_the_functionals": {"spread_of_the_barrier": "0.35 eV, or 25% of HSE06's barrier", "all_give_the_reaction_energy_one_sign": true}, "paths": {"HSE06": {"distance_along_it_angstrom": [0.0, 0.54, 1.16, 1.73, 2.69, 3.42, 3.95], "uncorrected_energy_eV": [0.0, 0.05, 0.41, 1.39, 0.85, 0.77, 0.74], "lengths_angstrom": {"Ge4–H243": [1.5, 1.5, 1.54, 1.7, 1.99, 2.15, 2.27], "Ge4–F244": [2.61, 2.62, 2.44, 2.07, 1.79, 1.76, 1.75], "H243–H245": [1.98, 1.88, 1.41, 0.92, 0.77, 0.76, 0.76], "F244–H245": [0.99, 0.95, 0.96, 1.35, 2.08, 2.3, 2.37]}}, "r²SCAN": {"distance_along_it_angstrom": [0.0, 0.56, 1.13, 1.74, 2.53, 3.25, 3.99], "uncorrected_energy_eV": [0.0, 0.05, 0.35, 1.28, 0.77, 0.71, 0.65], "lengths_angstrom": {"Ge4–H243": [1.5, 1.5, 1.53, 1.7, 1.91, 2.08, 2.25], "Ge4–F244": [2.62, 2.61, 2.47, 2.08, 1.8, 1.78, 1.76], "H243–H245": [1.98, 1.87, 1.44, 0.91, 0.77, 0.76, 0.76], "F244–H245": [1.01, 0.96, 0.96, 1.37, 2.07, 2.21, 2.38]}}}, "hydrogen's_vibrations_in_r²SCAN": {"moving_atoms_with_all_others_held": ["H243", "H245"], "harmonic_modes_per_cm": {"start": [690, 778, 1083, 1168, 2251, 2304], "top": ["836i", 555, 1043, 1248, 1539, 2223], "end": [474, 530, 657, 806, 848, 4118]}, "zero_point_energy_to_add_eV": {"barrier": {"H": -0.103, "D": -0.073}, "reverse_barrier": {"H": -0.051, "D": -0.036}, "reaction_energy": {"H": -0.052, "D": -0.037}}}, "rates": {"about": "Estimates as (kT/h) exp(−barrier/kT), with any zero-point term above, and with no entropy or tunnelling. They are for atoms that already lie as at that end, so the supply of a reactant isn't in them. A barrier under 0.15 eV has none, nor has a path with no top between its ends, or an end that is held or that lies over a dip. The isotope ratio is from the harmonic partition functions of the modes above. An error of 0.1 eV is a factor of 18 at 125 °C, and of 6 at 400 °C.", "forward at 125 °C": {"log10_per_second": {"HSE06": -3.4, "HISS": -5.1, "r²SCAN": -2.0, "r²SCAN+rVV10": -2.0, "RPBE": -0.7}, "spread_in_decades": 4.4, "rate_over_that_with_D_for_every_moving_H": 2.5}, "forward at 400 °C": {"log10_per_second": {"HSE06": 3.5, "HISS": 2.5, "r²SCAN": 4.3, "r²SCAN+rVV10": 4.3, "RPBE": 5.1}, "spread_in_decades": 2.6, "rate_over_that_with_D_for_every_moving_H": 1.8}, "reverse at 125 °C": {"log10_per_second": {"HSE06": 5.3, "HISS": 4.3, "r²SCAN": 5.6, "r²SCAN+rVV10": 5.7, "RPBE": 6.5}, "spread_in_decades": 2.2, "rate_over_that_with_D_for_every_moving_H": 2.1}, "reverse at 400 °C": {"log10_per_second": {"HSE06": 8.7, "HISS": 8.1, "r²SCAN": 8.8, "r²SCAN+rVV10": 8.9, "RPBE": 9.3}, "spread_in_decades": 1.2, "rate_over_that_with_D_for_every_moving_H": 1.9}}, "electrons_in_HSE06": {"gap of Ge, eV": 0.67, "start": {"iao_charges": {"H243": -0.03, "F244": -0.44, "H245": 0.43, "Ge4": 0.66}}, "top": {"iao_charges": {"H243": -0.02, "F244": -0.54, "H245": 0.28, "Ge4": 0.88}}, "end": {"iao_charges": {"H243": 0.04, "F244": -0.49, "H245": 0.02, "Ge4": 1.01}}}, "ends_in_HSE06": {"start": [{"atom": "H243", "bonds_angstrom": {"Ge4": 1.502}}, {"atom": "F244", "bonds_angstrom": {"H245": 0.988}}, {"atom": "H245", "bonds_angstrom": {"F244": 0.988}}, {"atom": "Ge4", "bonds_angstrom": {"H243": 1.502, "O110": 1.787, "Ge15": 2.454, "Ge10": 2.462}, "bond_angles_degrees": [98.2, 102.9, 103.6, 111.6, 114.7, 124.3]}], "end": [{"atom": "H243", "bonds_angstrom": {"H245": 0.756}}, {"atom": "F244", "bonds_angstrom": {"Ge4": 1.749}}, {"atom": "H245", "bonds_angstrom": {"H243": 0.756}}, {"atom": "Ge4", "bonds_angstrom": {"F244": 1.749, "O110": 1.772, "Ge10": 2.447, "Ge15": 2.551}, "bond_angles_degrees": [91.1, 98.9, 99.3, 102.1, 125.5, 144.7]}]}, "near_atoms_in_HSE06_angstrom": {"start": {"H245": [-0.47, 0.3, -0.75], "H243": [0.35, -0.89, 0.6], "F244": [-0.33, 1.2, -0.36], "Ge4": [0.63, 0.03, 1.76], "O121": [-0.6, -1.01, -1.57], "O173": [-2.21, -0.88, 0.81], "O110": [1.95, 1.08, 1.17], "Al195": [0.93, -0.84, -2.43], "Al218": [-1.67, -2.23, -0.16], "O190": [1.11, 0.9, -2.59], "O215": [2.41, -0.87, -1.36], "O204": [-1.85, 1.09, -2.38], "O181": [-0.31, -3.11, 0.39], "Al184": [-0.34, 1.98, -2.57], "Al136": [-2.27, -0.7, -2.32], "Al159": [-3.39, 0.22, 0.35], "O111": [-3.0, 1.9, 0.42], "Ge10": [-1.11, 1.19, 3.06], "Ge15": [1.46, -1.65, 3.35], "O166": [0.15, 3.53, -1.89], "Al239": [0.89, -4.03, -0.37], "Al148": [3.46, -2.17, -0.71], "O117": [2.47, -3.33, 0.28], "Ge5": [3.0, 2.32, 1.88], "O109": [4.03, -1.67, 1.26], "Ge7": [2.99, -2.97, 2.01]}, "top, those over 0.1 Å from the start": {"H245": [0.0, 0.0, 0.0], "H243": [0.36, -0.76, 0.37], "F244": [-0.28, 1.32, 0.11], "Ge4": [0.52, 0.29, 1.71], "O121": [-0.6, -1.24, -1.72], "O110": [2.04, 1.02, 1.22], "O204": [-1.79, 1.07, -2.24], "O181": [-0.22, -3.04, 0.4], "Ge10": [-1.21, 1.29, 3.14], "Ge15": [1.33, -1.63, 3.16]}, "end, those over 0.1 Å from the start": {"H245": [1.3, -0.92, 0.22], "H243": [0.8, -1.44, 0.43], "F244": [-0.28, 0.84, 0.2], "Ge4": [0.4, 0.38, 1.74], "O121": [-0.58, -1.3, -1.75], "O173": [-2.14, -0.97, 0.83], "O110": [1.96, 1.09, 1.3], "O215": [2.5, -0.94, -1.43], "O204": [-1.75, 1.05, -2.22], "Al159": [-3.3, 0.17, 0.37], "Ge10": [-1.26, 1.39, 3.23], "Ge15": [1.25, -1.58, 3.14], "O166": [0.23, 3.43, -1.84]}}, "run_times": ["r²SCAN relaxation in our DFT code (242 atoms): 102 s on 16 vCPUs (AMD EPYC).", "r²SCAN single point with a search for lower states in our DFT code, 4 runs (242 to 244 atoms): 150 to 661 s each on 16 vCPUs (AMD EPYC, Intel Xeon).", "sketches of the reaction's routes from a model of springs: 3 s on 2 vCPUs (Intel Xeon).", "searches for saddles and their ends with a learned potential, and not DFT (244 atoms): 105 s on one shared H100.", "r²SCAN single point in our DFT code, 2 runs (244 atoms): 126 to 313 s each on 16 vCPUs (AMD EPYC, Intel Xeon).", "r²SCAN relaxation of a reaction's end in our DFT code, 4 runs (244 atoms): 143 to 234 s each on 16 vCPUs (AMD EPYC, Intel Xeon, Intel Xeon 6975P-C).", "search of the reaction's routes with the learned potential PET-MAD (244 atoms): 462 s on 16 vCPUs (Intel Xeon).", "r²SCAN elastic band in our DFT code (244 atoms): 1,020 s on 32 vCPUs (Intel Xeon).", "r²SCAN relaxation of a reaction's end in our DFT code (242 atoms): 12 s on one H100.", "r²SCAN single point with a search for lower states in our DFT code (242 atoms): 14 s on one H100.", "HSE06 relaxation in our DFT code (242 atoms): 231 s on 32 vCPUs (AMD EPYC).", "HSE06 single point with a search for lower states in our DFT code, 5 runs (242 to 244 atoms): 46 to 51 s each on one H100.", "HSE06 relaxation of a reaction's end in our DFT code, 2 runs (244 atoms): 207 to 239 s each on 32 vCPUs (AMD EPYC).", "HSE06 elastic band in our DFT code (244 atoms): 3,776 s on 32 vCPUs (AMD EPYC).", "HSE06 relaxation of a reaction's end in our DFT code (242 atoms): 18 s on one H100.", "HISS single point with a search for lower states in our DFT code, 4 runs (242 to 244 atoms): 61 to 65 s each on one H100.", "HISS single point with a search for lower states in our DFT code (242 atoms): 83 s on one H200.", "RPBE single point with a search for lower states in our DFT code, 4 runs (242 to 244 atoms): 138 to 476 s each on 16 vCPUs (AMD EPYC, Intel Xeon).", "RPBE single point with a search for lower states in our DFT code (242 atoms): 15 s on one H100.", "r²SCAN+rVV10 single point with a search for lower states in our DFT code, 4 runs (242 to 244 atoms): 218 to 922 s each on 16 vCPUs (AMD EPYC, Intel Xeon).", "r²SCAN+rVV10 single point with a search for lower states in our DFT code (242 atoms): 16 s on one H100.", "r²SCAN displacements of hydrogen in our DFT code, 3 runs (244 atoms): 508 to 1,713 s each on 16 vCPUs (AMD EPYC, Intel Xeon)."]}